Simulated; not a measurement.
{"title": "On CuCl₂(001), one Cu atom takes 1 H in exchange for the surface's halide", "sort": "ligand exchange", "process": "A model of a step in thermal atomic layer etching. Materials and reagents are varied systematically, so this pair needn't be a known or workable etch.", "surface": "CuCl₂(001). The reacting atom is one of the top Cu atoms, chosen for its low coordination. It starts with 4 Cl as neighbours, of which no Cl is terminal.", "notation": "Each energy is that of its equation's right side less the left, so it's negative where energy is released. What isn't in square brackets is a gas.", "series": [{"series": "On chlorides, heavier halides and chlorinated surfaces, a metal atom takes 1 H in exchange for the surface's halide", "what_changes": "the surface", "here": "CuCl₂(001)"}, {"series": "On CuCl₂(001), one Cu atom takes 1 of an anionic ligand in exchange for the surface's halide", "what_changes": "the ligand", "here": "H"}, {"series": "On CuCl₂(001), one Cu atom takes one H after another", "what_changes": "their number", "here": 1}], "method": {"slab": "The slab was cut from the crystal, at r²SCAN+rVV10's lattice, as a stoichiometric and nonpolar one whose ending the learned potential PET-MAD chose. Both its sides were relaxed in r²SCAN+rVV10 before its lowest atoms were held. Its ions start in high spin, all parallel. The searches for lower electronic states keep that order, and no Hubbard U is used. For this record DFT relaxed all but the 30 held atoms of the slab's 90 (Cu₃₀Cl₆₀), in a periodic cell of 13.04 by 13.04 Å at 101° (1.67 nm²) that is 27.5 Å high.", "dft": "Plane-wave PAW DFT in our DFT code, with a cutoff of 570 eV (around which the plane waves fade out), the Γ point alone, Gaussian smearing of 0.02 eV and a dipole correction. Each gas is one molecule in a box, at the same cutoff. Structures were converged on r²SCAN+rVV10's own forces, to 0.03 eV/Å unless a doubt says otherwise, by our optimiser, in which a learned potential only chooses the next point. Each energy is then a single point with a search for lower electronic states, magnetic ones included. The values in HSE06-D3(BJ), rev-vdW-DF2 and RPBE are such single points on r²SCAN+rVV10's structures, and not those methods' own minima or saddles. RPBE has no dispersion term, so can put a state that dispersion binds, as it does a large adsorbed molecule, far too high.", "search": "Each changed surface was searched with the potential PET-MAD-S 1.6, learned from r²SCAN without spin, with D3(BJ) added, in 144 to 480 relaxations from random starts, short hot dynamics, ligands placed anew and hops of anions. The lowest forms were then annealed and ranked again by a second learned potential, for further starts. Only forms in which every ligand is whole and bonded to the reacting atom, and no other metal atom has moved by over 1.6 Å, were counted. Those counts include a deeper search, from new starts and with more moves of anions, for the surface without its Cu atom and 2 Cl. The vacancy was also searched without the limit on moves, which gained 0.1 eV at most. Molecules' shapes and spins were searched with the learned potential OrbMol-v2. DFT relaxed the lowest one or few of each, and its own lowest is given. A lower form may exist.", "crystal": "The bulk crystal is CuCl₂ in the space group C2/m, relaxed in r²SCAN+rVV10, with a 7×7×4 mesh of k-points. It starts as a ferromagnet, and its largest moment in μB ends at 0.7 in HSE06-D3(BJ), 0.5 in RPBE, 0.5 in rev-vdW-DF2 and 0.6 in r²SCAN+rVV10."}, "known_errors": ["This sort missed our check against the temperatures at which chlorosilanes and TiCl₄ begin to etch fluoride powders, which tests only an order. Over 17 cases, the energy of an atom's whole removal from one flat face in r²SCAN+rVV10 put 28 of 38 like pairs (74%) in the measured order, where the mark was 75% and chance gives 50%. Those cases rest on seven slabs, and no other ligand or sort of surface was tested.", "A search with twice the effort and another seed led DFT to a form of one of the changed surfaces over 0.1 eV lower in 11 of 46 repeated cases (by up to 1.33 eV). Those repeats were made without any deeper search. On halides, slabs with 1.5 to 2.1 times the atoms changed 12 cases' energies by 0.076 eV on average (2.1% of their mean size), and by at most 0.22. VASP, on the same structures and where it found the same total moments, changed 26 cases' energies by 0.035 eV on average (1.3% of their mean size), and by at most 0.18. A finer k-mesh changed 24 cases' energies by 0.007 eV on average (0.2% of their mean size), and by at most 0.08.", "With two or more ligands on the atom, one search alone can miss a far lower form. ", "Molecules and crystals passed our check of the changes between like cases, against measured or tabulated enthalpies, which include the vibrations that these energies lack. r²SCAN+rVV10's mean errors, with their shares of the enthalpies' mean size, were 0.17 eV (5%) for 19 sublimations of halides, 0.10 eV (9%) for 13 gaseous dimers and adducts, 0.31 eV (33%) for 9 gas reactions that each exchange two to four F for Cl (half of it from InF₃ alone) and 0.33 eV (35%) for 4 reactions that form gaseous acetylacetonates. In the first two groups its values mostly lie above the enthalpies. On r²SCAN+rVV10's structures the four shares were 4, 8, 50 and 52% in HSE06-D3(BJ); 11, 10, 39 and 46% in rev-vdW-DF2; 43, 42, 41 and 53% in RPBE; 4, 5, 35 and 24% in ωB97M-V.", "Energies are electronic ones, extrapolated to no smearing, with no zero-point, thermal or entropy terms and no spin–orbit coupling. They hold for this slab and coverage, and the slab's size wasn't varied for this case.", "These are differences between minima. No barrier was calculated, nor any decomposition of the ligands, and each gas is the one written molecule, though some would condense or form larger ones."], "values": [{"quantity": "energy to take up the last ligand from its acid", "definition": "[the starting surface] + H₂ → [the surface with 1 H on its Cu atom and 1 Cl fewer] + HCl", "eV": {"r²SCAN+rVV10": 1.05, "HSE06-D3(BJ)": 1.25, "rev-vdW-DF2": 0.53, "RPBE": 0.09}, "agreement": "The 3 methods with dispersion agree on the sign, and span 0.72 eV, or 69% of r²SCAN+rVV10's value. RPBE, without dispersion, has the same sign as r²SCAN+rVV10."}, {"quantity": "energy for the atom to leave with its ligands", "definition": "[the surface with 1 H on its Cu atom and 1 Cl fewer] → [the surface without its Cu atom and 2 Cl] + CuHCl", "eV": {"r²SCAN+rVV10": 3.78, "HSE06-D3(BJ)": 3.58, "rev-vdW-DF2": 3.48, "RPBE": 2.31}, "agreement": "The 3 methods with dispersion agree on the sign, and span 0.30 eV, or 8% of r²SCAN+rVV10's value. RPBE, without dispersion, has the same sign as r²SCAN+rVV10."}, {"quantity": "energy for the atom to leave as its plain halide", "definition": "[the starting surface] → [the surface without its Cu atom and 2 Cl] + CuCl₂", "eV": {"r²SCAN+rVV10": 3.57, "HSE06-D3(BJ)": 3.71, "rev-vdW-DF2": 2.79, "RPBE": 1.26}, "agreement": "The 3 methods with dispersion agree on the sign, and span 0.92 eV, or 26% of r²SCAN+rVV10's value. RPBE, without dispersion, has the same sign as r²SCAN+rVV10."}, {"quantity": "energy of the whole removal from this site", "definition": "[the starting surface] + H₂ → [the surface without its Cu atom and 2 Cl] + CuHCl + HCl", "eV": {"r²SCAN+rVV10": 4.83, "HSE06-D3(BJ)": 4.82, "rev-vdW-DF2": 4.01, "RPBE": 2.4}, "agreement": "The 3 methods with dispersion agree on the sign, and span 0.82 eV, or 17% of r²SCAN+rVV10's value. RPBE, without dispersion, has the same sign as r²SCAN+rVV10."}, {"quantity": "energy of the whole removal from the bulk crystal", "definition": "[one Cu atom's share of the bulk crystal] + H₂ → CuHCl + HCl", "eV": {"r²SCAN+rVV10": 3.28, "HSE06-D3(BJ)": 3.22, "rev-vdW-DF2": 2.78, "RPBE": 1.67}, "agreement": "The 3 methods with dispersion agree on the sign, and span 0.50 eV, or 15% of r²SCAN+rVV10's value. RPBE, without dispersion, has the same sign as r²SCAN+rVV10."}], "notes": ["In 4 of the slabs the program warned of a lower magnetic state than the order that is kept.", "In the search for the surface with 1 H on its Cu atom and 1 Cl fewer, the learned potential met a form 0.81 eV below its own lowest, in which a ligand broke up or bonded to another atom than a metal's, and which DFT didn't calculate. That form was passed over, so the state may be metastable.", "In RPBE and rev-vdW-DF2 a slab has next to no gap where r²SCAN+rVV10 gives it one, so those values are less sure.", "HSE06-D3(BJ)'s values are less sure, since the program warned of the surface without its Cu atom and 2 Cl (lower energy magnetic state).", "rev-vdW-DF2's values are less sure, since the program warned of the starting surface, the surface with 1 H on its Cu atom and 1 Cl fewer, the surface without its Cu atom and 2 Cl and CuCl₂ (lower energy magnetic state, fractionally occupied shell).", "RPBE's values are less sure, since the program warned of the starting surface, the surface with 1 H on its Cu atom and 1 Cl fewer, the surface without its Cu atom and 2 Cl and CuCl₂ (lower energy magnetic state, changed orbitals)."], "states": {"about": "All of these are r²SCAN+rVV10's, unless a key names another method. An atom's number is its place in the cell, and a bonded neighbour is any atom within about 1.3 times the sum of the covalent radii. Atoms' moments are Hirshfeld's. A slab's gap and edges are those of the whole thin slab at its k-points, surface states and underside included, so they aren't the material's own. Where a molecule has no bound empty level, its LUMO is a state of its box. The dipole is the whole cell's, and is positive where its positive end is on top. Numbers differ from state to state. Positions are those of the reacting atom, its ligands and their bonded neighbours, or of the atoms around a vacancy, with the vacuum along +z.", "each": [{"state": "the starting surface", "formula": "Cu₃₀Cl₆₀", "bonded_neighbours_Å": {"Cu22": "Cl46 2.28, Cl54 2.28, Cl73 2.28, Cl81 2.28"}, "bonds_that_tie_it_to_the_surface_Å": {"Cu22": [2.28, 2.28, 2.28, 2.28]}, "bader_charges_e": {"Cu22": 1.01}, "moments_muB": {"cell": 30.0, "Cu22": 0.58, "sizes on the other Cu": "0.58 to 0.58"}, "gap_eV": {"r²SCAN+rVV10": 0.87, "HSE06-D3(BJ)": 2.53}, "band_edges_from_the_vacuum_eV": {"r²SCAN+rVV10": {"highest_filled": -7.12, "lowest_empty": -6.25}, "HSE06-D3(BJ)": {"highest_filled": -7.99, "lowest_empty": -5.46}}, "dipole_e_Å": 0.0, "positions_Å": "Cu22 5.84 7.99 13.11; Cl46 7.50 8.77 11.75; Cl54 5.40 6.21 11.75; Cl73 6.27 9.77 14.47; Cl81 4.18 7.21 14.47"}, {"state": "the surface with 1 H on its Cu atom and 1 Cl fewer", "formula": "Cu₃₀HCl₅₉", "other_starts_relaxed_by_dft_lie_higher_by_eV": [0.07, 0.54], "bonded_neighbours_Å": {"Cu22": "H90 1.64, Cl54 2.20, Cl73 2.27, Cl46 2.40"}, "bonds_that_tie_it_to_the_surface_Å": {"Cu22": [2.2, 2.27, 2.4]}, "ligands'_bonds_to_metal_atoms_Å": ["H: H90–Cu22 1.64, H90–Cu25 1.63"], "rise_from_its_starting_place_Å": -0.1, "bader_charges_e": {"Cu22": 0.87, "H90": -0.17}, "moments_muB": {"cell": 28.0, "Cu22": 0.22, "sizes on the other Cu": "0.20 to 0.58"}, "gap_eV": {"r²SCAN+rVV10": 0.84, "HSE06-D3(BJ)": 2.53}, "band_edges_from_the_vacuum_eV": {"r²SCAN+rVV10": {"highest_filled": -7.08, "lowest_empty": -6.24}, "HSE06-D3(BJ)": {"highest_filled": -7.98, "lowest_empty": -5.45}}, "dipole_e_Å": 0.02, "positions_Å": "Cu22 5.66 7.81 13.01; Cu25 3.88 5.64 13.01; Cl46 7.48 8.76 11.76; Cl54 5.45 6.17 11.55; Cl73 6.06 9.53 14.43; H90 4.44 6.99 13.72"}, {"state": "H₂", "formula": "H₂", "bonded_neighbours_Å": {"H1": "H2 0.74"}, "bader_charges_e": {"H1": 0.0, "H2": 0.0}}, {"state": "HCl", "formula": "HCl", "bonded_neighbours_Å": {"H1": "Cl2 1.28"}, "bader_charges_e": {"H1": 0.29, "Cl2": -0.29}}, {"state": "the surface without its Cu atom and 2 Cl", "formula": "Cu₂₉Cl₅₈", "other_starts_relaxed_by_dft_lie_higher_by_eV": [0.18, 0.59], "bonded_neighbours_Å": {"Cl53": "Cu24 2.13, Cu10 2.65", "Cl45": "Cu18 2.13, Cu6 2.65", "Cu24": "Cl53 2.13, Cl84 2.23, Cl61 2.26, Cl81 2.55", "Cu18": "Cl45 2.13, Cl69 2.23, Cl39 2.26, Cl70 2.55", "Cu10": "Cl54 2.27, Cl51 2.28, Cl62 2.29, Cl59 2.32, Cl53 2.65", "Cu6": "Cl54 2.27, Cl51 2.28, Cl46 2.29, Cl43 2.32, Cl45 2.65"}, "moments_muB": {"cell": 29.0, "sizes on the other Cu": "0.57 to 0.59"}, "gap_eV": {"r²SCAN+rVV10": 0.5, "HSE06-D3(BJ)": 2.05}, "dipole_e_Å": 0.07, "positions_Å": "Cu6 9.26 7.32 13.03; Cu10 7.19 4.78 13.03; Cu18 7.91 10.75 12.78; Cu24 3.55 5.42 12.78; Cl45 7.45 8.87 11.88; Cl53 5.30 6.25 11.88"}, {"state": "CuHCl", "formula": "CuHCl", "bonded_neighbours_Å": {"Cu1": "H2 1.47, Cl3 2.06"}, "bader_charges_e": {"Cu1": 0.68, "H2": -0.18, "Cl3": -0.49}, "moments_muB": {"molecule": 1.0, "Cu1": 0.62, "Cl3": 0.21, "H2": 0.17}, "homo_lumo_gap_eV": {"r²SCAN+rVV10": 1.28, "HSE06-D3(BJ)": 2.89}, "positions_Å": "Cu1 8.07 7.96 8.52; H2 9.44 8.46 8.70; Cl3 6.76 7.65 6.96"}, {"state": "CuCl₂", "formula": "CuCl₂", "bonded_neighbours_Å": {"Cu1": "Cl2 2.03, Cl3 2.03"}, "bader_charges_e": {"Cu1": 0.87, "Cl3": -0.43}, "moments_muB": {"molecule": 1.0, "Cu1": 0.49, "Cl2": 0.26, "Cl3": 0.26}}]}, "run_times": ["r²SCAN+rVV10 relaxation in our DFT code, with the learned potential PET-MAD choosing the steps, 11 runs (87 to 90 atoms): 189 to 669 s each on 16 vCPUs (AMD EPYC).", "r²SCAN+rVV10 single point in our DFT code, with a search for lower electronic states, 11 runs (87 to 90 atoms): 120 to 553 s each on 16 vCPUs (AMD EPYC, AMD EPYC 9R45, Intel Xeon).", "search for low forms with the learned potential PET-MAD and D3(BJ), 5 runs (87 to 90 atoms): 718 to 1,837 s each on 16 vCPUs (AMD EPYC).", "search for low forms with the learned potential PET-MAD and D3(BJ) (90 atoms): 885 s on 32 vCPUs (Intel Xeon).", "rev-vdW-DF2 single point in our DFT code, with a search for lower electronic states, 4 runs (87 to 90 atoms): 92 to 283 s each on 16 vCPUs (AMD EPYC, Intel Xeon).", "RPBE single point in our DFT code, with a search for lower electronic states, 4 runs (87 to 90 atoms): 75 to 93 s each on 16 vCPUs (AMD EPYC).", "HSE06-D3(BJ) single point in our DFT code, with a search for lower electronic states, 3 runs (87 to 90 atoms): 19 to 24 s each on one H200.", "anneals by molecular dynamics, and relaxations with a learned potential, and not DFT, 3 runs (87 to 90 atoms): 73 to 106 s each on one shared H100.", "HSE06-D3(BJ) single point in our DFT code, with a search for lower electronic states (90 atoms): 24 s on one H100.", "search for a molecule's low forms with the learned potential OrbMol-v2, 4 runs (2 to 3 atoms): 9 to 16 s each on 8 vCPUs (AMD EPYC, Intel Xeon).", "r²SCAN+rVV10 relaxation of a molecule in our DFT code, with the learned potential OrbMol-v2 choosing the steps, 4 runs (2 to 3 atoms): 10 to 164 s each on 16 vCPUs (AMD EPYC).", "r²SCAN+rVV10 single point of a molecule in our DFT code, with a search for lower electronic states, 4 runs (2 to 3 atoms): 37 to 81 s each on 8 vCPUs (AMD EPYC).", "rev-vdW-DF2 single point of a molecule in our DFT code, with a search for lower electronic states, 4 runs (2 to 3 atoms): 16 to 66 s each on 8 vCPUs (AMD EPYC).", "RPBE single point of a molecule in our DFT code, with a search for lower electronic states, 4 runs (2 to 3 atoms): 8 to 74 s each on 8 vCPUs (AMD EPYC).", "HSE06-D3(BJ) single point of a molecule in our DFT code, with a search for lower electronic states, 2 runs (2 atoms): 17 to 20 s each on 8 vCPUs (AMD EPYC).", "ωB97M-V single point of a molecule in our DFT code, with a search for lower electronic states, 2 runs (2 atoms): 60 to 71 s each on 8 vCPUs (AMD EPYC).", "HSE06-D3(BJ) single point of a molecule in our DFT code, with a search for lower electronic states (3 atoms): 51 s on 16 vCPUs (Intel Xeon).", "ωB97M-V single point of a molecule in our DFT code, with a search for lower electronic states (3 atoms): 128 s on 16 vCPUs (Intel Xeon 6975P-C).", "HSE06-D3(BJ) single point of a molecule in our DFT code, with a search for lower electronic states (3 atoms): 17 s on one H200.", "ωB97M-V single point of a molecule in our DFT code, with a search for lower electronic states (3 atoms): 19 s on one H200.", "r²SCAN+rVV10 single point of the bulk crystal in our DFT code, with a search for lower electronic states (3 atoms): 8 s on 16 vCPUs (AMD EPYC).", "rev-vdW-DF2 single point of the bulk crystal in our DFT code, with a search for lower electronic states (3 atoms): 7 s on 16 vCPUs (AMD EPYC).", "RPBE single point of the bulk crystal in our DFT code, with a search for lower electronic states (3 atoms): 7 s on 16 vCPUs (AMD EPYC).", "HSE06-D3(BJ) single point of the bulk crystal in our DFT code, with a search for lower electronic states (3 atoms): 12 s on one H100."]}